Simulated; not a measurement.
{"material": "amorphous SiO₂/largely crystalline HfO₂ with an oxide layer of Mg, at 3.6×10¹⁴ cations/cm²", "family": "thinner and thicker dipole layers between amorphous silica and largely crystalline hafnia", "design": {"dopant": "Mg", "codopant": null, "share": 50, "cations": 4}, "added_cations_1e14_per_cm2": {"Mg": 3.63}, "method": "Learned potentials made this structure. NEP89 quenched the two films, and PET-MAD relaxed them, and then, with every mass set to 25 u, melted the middle of the stack at 5000 K, held it at 3200 K for 4.5 ps, cooled it to 1400 K in 9 ps and then to 100 K, and relaxed it. r²SCAN at 500 eV (PAW, Γ point, dipole correction) then relaxed it for up to 12 steps, towards 0.12 eV/Å. Atoms tagged 0 stayed where the potentials put them, and those tagged 2 moved as one body. The undoped stacks' and crystalline oxides' values were calculated beforehand in the DFT code, with the same PAW files. A threshold shift is the vacuum step of a blank, which is the same stack with a layer of HfO₂, less this stack's. The blank's layer has as many cations as this one. What HSE06 adds to the blank is taken from a blank with eight. No cell was tested for whether bonds still join the silica to the hafnia.", "check_against_measurements": "At this dose the method failed its check. With La, Al and Y, mean shifts from the blank were 0.165 V off, where predicting no shift gives 0.166, though the three came out in the measured order. From the stack with no layer, which wasn't the check's zero, they were 0.05 V off. The measured values were interpolated or scaled from other doses, and the other elements and quantities are unchecked at this one. Measured with Mg alone, in other stacks: −0.2 V (Ritzenthaler et al., ICICDT 2015) and −0.5 V (Sato et al., VLSI Symposium 2008), both at unknown doses.", "limits": "There is no silicon channel, gate metal or fixed charge, and the layer was put at the interface by hand. The potentials have no explicit long-range electrostatics. PET-MAD's energies favour large dipoles more than r²SCAN's do, so it probably exaggerates differences between layers. The slab's free faces can set its gap. The melt's height is fixed by an assumed volume for each oxide, which the added thickness mostly repeats.", "note": "This is one small glass. Its step scatters from glass to glass by 0.6 to 1.2 V, depending on the layer, so only the mean of many is a prediction. A state's shares are as the DFT code divides it among the atoms, and another division would give other shares.", "zero_of_the_shifts": "The blank only adds HfO₂ to HfO₂, which should shift nothing, yet its vacuum step lies 0.21 ± 0.05 V from that of the stack with no layer, for an unknown cause. So the zero of these shifts is unsure by about that much, and those from the blank were mostly more negative than the measured ones.", "threshold_shift_of_all_cells_V": {"mean": -0.235, "standard_error": 0.078, "cells": 127, "mean_from_the_stack_with_no_layer": -0.021}, "r2SCAN": {"vacuum_step_hafnia_less_silica_eV": -0.934, "slab_gap_eV": 4.378, "highest_filled_state_shares": {"O": 0.95, "Si": 0.01, "Hf": 0.03, "Mg": 0.01}, "lowest_empty_state_shares": {"O": 0.4, "Si": 0.0, "Hf": 0.6, "Mg": 0.0}, "threshold_shift_V": -0.857, "largest_force_left_eV_per_angstrom": 0.104, "dopants": {"Mg": {"effective_coordination_number": 4.32, "oxygen_bond_angstrom": 2.039, "share_of_its_oxygens_on_Si": 0.2, "share_of_its_oxygens_on_Hf": 0.87}}, "Si_O_Si_bridges": 45, "oxygens_on_one_Si": 6, "O_O_bonds": 0}, "structure_from_the_learned_potentials": {"cell_angstrom": [10.5, 10.5, 27.0], "elements": "O Si O O O O O O O O O O O Si Si Si O O Si Si O O O O Si Si O Si Si O Si O Si O O O O Si O Si Si O O O Si O O O O O Si O O O O O O O Si O Si O Si O O Si Si Si Si O O O O Hf O O O Hf O O O Hf O O Hf O O Hf Hf O O Hf O O O O Hf O O O O Hf Hf O Hf O Hf Hf O Hf O O O Hf O O Hf O O Hf O O O Hf Hf O Hf O O O O Hf Hf O O Hf O O O O O Hf O O Mg Mg Mg Mg O O O O", "tags": "10011000111011110011001000001110011011000111110101101001111000011100110012112122211122112221111112212122222121121222112122112111221221122111222111111111", "positions_angstrom": [[4.245, 6.965, 14.284], [8.002, 7.991, 5.988], [7.133, 3.147, 7.359], [7.824, 6.706, 9.475], [1.022, 5.607, 10.636], [8.863, 3.274, 5.451], [6.727, 7.056, 5.601], [1.797, 2.548, 8.438], [6.872, 5.774, 14.206], [4.671, 5.603, 12.521], [3.269, 6.815, 10.927], [3.029, 1.208, 6.524], [8.718, 10.31, 11.38], [7.055, 10.117, 11.473], [9.898, 2.846, 11.986], [3.288, 6.79, 12.661], [7.755, 9.486, 5.326], [6.931, 1.698, 5.102], [4.826, 4.629, 11.179], [2.654, 9.656, 11.929], [6.109, 5.636, 7.734], [7.339, 0.576, 7.462], [0.031, 2.649, 10.505], [2.779, 5.827, 8.339], [5.842, 5.8, 6.147], [6.678, 1.872, 8.229], [9.803, 2.257, 7.906], [6.895, 0.259, 5.903], [4.798, 9.227, 9.521], [2.072, 5.803, 13.049], [0.634, 5.588, 12.291], [10.271, 7.116, 8.119], [10.006, 3.238, 6.588], [2.802, 8.326, 12.844], [5.584, 3.325, 11.712], [5.298, 10.439, 5.906], [5.879, 5.336, 10.234], [6.918, 2.517, 11.318], [10.113, 4.796, 7.034], [2.876, 5.554, 6.74], [8.895, 7.682, 8.777], [7.078, 2.166, 9.75], [8.291, 3.173, 11.839], [6.227, 9.9, 10.066], [5.303, 5.655, 14.144], [1.021, 9.766, 11.528], [8.03, 8.326, 7.572], [3.409, 4.338, 10.468], [1.516, 6.285, 6.155], [3.256, 0.269, 12.952], [10.166, 9.893, 10.603], [4.183, 9.732, 8.071], [6.574, 1.107, 12.057], [0.881, 2.665, 5.939], [4.234, 6.1, 6.016], [9.586, 8.567, 9.92], [5.782, 6.902, 16.553], [3.618, 9.544, 10.597], [2.538, 5.681, 9.996], [3.01, 3.944, 6.546], [10.464, 6.344, 6.695], [6.355, 4.455, 5.331], [4.367, 0.51, 7.109], [0.203, 4.048, 12.658], [0.169, 0.382, 9.404], [6.264, 6.422, 9.133], [2.219, 2.569, 6.858], [7.271, 3.165, 5.746], [0.372, 1.962, 9.089], [5.281, 7.701, 9.228], [9.401, 7.14, 5.689], [5.075, 1.674, 8.012], [7.717, 2.06, 18.238], [9.245, 10.13, 21.47], [3.785, 7.335, 18.116], [0.438, 7.323, 18.163], [5.745, 8.667, 20.077], [9.254, 5.971, 17.736], [2.245, 0.89, 19.89], [2.246, 3.415, 20.079], [7.496, 0.924, 21.846], [7.303, 8.481, 16.602], [2.086, 4.401, 16.193], [9.174, 7.213, 16.032], [7.494, 7.548, 20.367], [3.994, 6.175, 21.838], [7.734, 7.474, 18.255], [3.899, 3.175, 16.231], [2.246, 10.132, 21.472], [3.996, 8.982, 21.898], [9.243, 0.884, 19.887], [5.655, 0.19, 14.061], [7.622, 4.862, 18.038], [9.459, 1.806, 16.141], [0.51, 2.052, 18.249], [4.58, 4.422, 14.85], [9.432, 0.567, 14.569], [3.996, 0.924, 21.842], [2.246, 8.665, 20.079], [5.579, 9.258, 15.521], [5.746, 6.141, 19.885], [2.153, 5.89, 17.722], [3.995, 2.3, 20.371], [9.245, 3.41, 20.082], [5.746, 4.884, 21.467], [7.492, 3.734, 21.897], [3.994, 7.551, 20.368], [0.455, 3.351, 16.633], [7.494, 8.982, 21.894], [3.971, 8.018, 16.185], [3.904, 1.791, 18.081], [0.497, 3.731, 21.897], [7.436, 0.732, 14.578], [5.746, 10.133, 21.47], [9.247, 8.661, 20.079], [0.493, 6.172, 21.847], [9.026, 0.547, 17.812], [3.83, 4.672, 17.9], [9.249, 6.134, 19.886], [2.149, 0.71, 17.776], [2.24, 6.139, 19.888], [3.996, 3.734, 21.896], [7.15, 10.123, 17.726], [0.402, 8.568, 16.346], [0.495, 7.545, 20.372], [2.036, 7.241, 16.11], [5.704, 5.39, 17.889], [0.663, 9.961, 14.833], [0.496, 8.981, 21.898], [7.495, 6.175, 21.838], [4.474, 1.452, 15.134], [2.245, 4.883, 21.47], [7.494, 2.297, 20.372], [0.418, 4.763, 18.087], [5.815, 3.422, 16.939], [0.496, 2.296, 20.371], [5.745, 3.416, 20.076], [8.996, 9.647, 16.141], [9.327, 4.502, 16.017], [0.425, 10.002, 17.783], [5.748, 0.89, 19.89], [9.246, 4.882, 21.47], [0.493, 0.922, 21.842], [2.911, 9.77, 16.507], [2.521, 0.459, 14.764], [7.772, 3.368, 16.749], [5.876, 1.255, 17.905], [8.824, 5.907, 14.404], [10.055, 1.63, 13.038], [1.965, 1.87, 16.095], [6.434, 9.265, 12.68], [9.975, 6.46, 12.934]]}, "structure_after_r2SCAN": {"cell_angstrom": [10.5, 10.5, 27.0], "elements": "O Si O O O O O O O O O O O Si Si Si O O Si Si O O O O Si Si O Si Si O Si O Si O O O O Si O Si Si O O O Si O O O O O Si O O O O O O O Si O Si O Si O O Si Si Si Si O O O O Hf O O O Hf O O O Hf O O Hf O O Hf Hf O O Hf O O O O Hf O O O O Hf Hf O Hf O Hf Hf O Hf O O O Hf O O Hf O O Hf O O O Hf Hf O Hf O O O O Hf Hf O O Hf O O O O O Hf O O Mg Mg Mg Mg O O O O", "tags": "10011000111011110011001000001110011011000111110101101001111000011100110012112122211122112221111112212122222121121222112122112111221221122111222111111111", "positions_angstrom": [[4.269, 6.978, 13.988], [8.002, 7.991, 5.988], [7.133, 3.147, 7.359], [7.849, 6.685, 9.488], [1.013, 5.603, 10.533], [8.863, 3.274, 5.451], [6.727, 7.056, 5.601], [1.797, 2.548, 8.438], [6.924, 5.756, 13.842], [4.624, 5.46, 12.415], [3.294, 6.757, 10.848], [3.029, 1.208, 6.524], [8.756, 10.25, 11.542], [7.071, 9.968, 11.41], [9.852, 2.938, 11.918], [3.276, 6.704, 12.555], [7.755, 9.486, 5.326], [6.931, 1.698, 5.102], [4.814, 4.516, 11.096], [2.677, 9.529, 11.804], [6.109, 5.636, 7.734], [7.339, 0.576, 7.462], [-0.007, 2.896, 10.431], [2.779, 5.827, 8.339], [5.842, 5.8, 6.147], [6.678, 1.872, 8.229], [9.803, 2.257, 7.906], [6.895, 0.259, 5.903], [4.852, 9.143, 9.456], [2.05, 5.702, 12.918], [0.601, 5.7, 12.161], [10.271, 7.116, 8.119], [10.006, 3.238, 6.588], [2.672, 8.218, 12.731], [5.509, 3.178, 11.634], [5.298, 10.439, 5.906], [5.924, 5.217, 10.201], [6.866, 2.405, 11.281], [10.113, 4.796, 7.034], [2.876, 5.554, 6.74], [8.895, 7.682, 8.777], [7.134, 2.132, 9.723], [8.209, 3.042, 11.878], [6.32, 9.772, 9.961], [5.359, 5.678, 13.988], [1.069, 9.708, 11.419], [8.03, 8.326, 7.572], [3.398, 4.268, 10.368], [1.516, 6.285, 6.155], [3.354, 0.138, 12.775], [10.169, 9.91, 10.625], [4.183, 9.732, 8.071], [6.475, 0.95, 11.886], [0.881, 2.665, 5.939], [4.234, 6.1, 6.016], [9.523, 8.666, 9.864], [5.69, 6.755, 16.088], [3.675, 9.411, 10.522], [2.543, 5.631, 9.95], [3.01, 3.944, 6.546], [10.464, 6.344, 6.695], [6.355, 4.455, 5.331], [4.367, 0.51, 7.109], [-0.117, 4.277, 12.624], [0.1, 0.515, 9.526], [6.294, 6.357, 9.149], [2.219, 2.569, 6.858], [7.271, 3.165, 5.746], [0.355, 2.054, 9.109], [5.283, 7.611, 9.187], [9.401, 7.14, 5.689], [5.075, 1.674, 8.012], [7.649, 1.942, 17.768], [9.14, 10.016, 21.01], [3.702, 7.253, 17.712], [0.345, 7.204, 17.709], [5.639, 8.552, 19.617], [9.149, 5.839, 17.297], [2.14, 0.775, 19.43], [2.14, 3.3, 19.619], [7.39, 0.809, 21.386], [7.219, 8.363, 16.173], [1.992, 4.325, 15.765], [9.112, 7.097, 15.619], [7.389, 7.434, 19.907], [3.888, 6.06, 21.378], [7.626, 7.333, 17.802], [3.781, 3.096, 15.928], [2.14, 10.017, 21.012], [3.891, 8.868, 21.438], [9.138, 0.77, 19.428], [5.542, 0.155, 13.833], [7.53, 4.723, 17.57], [9.441, 1.662, 15.683], [0.396, 1.948, 17.802], [4.638, 4.502, 14.773], [9.312, 0.434, 14.115], [3.89, 0.81, 21.382], [2.14, 8.55, 19.62], [5.478, 9.221, 15.26], [5.64, 6.026, 19.425], [2.043, 5.784, 17.284], [3.89, 2.185, 19.911], [9.14, 3.295, 19.622], [5.64, 4.769, 21.007], [7.387, 3.62, 21.437], [3.888, 7.436, 19.909], [0.354, 3.249, 16.178], [7.389, 8.868, 21.434], [3.864, 7.98, 15.852], [3.773, 1.706, 17.677], [0.391, 3.617, 21.437], [7.32, 0.79, 14.331], [5.641, 10.018, 21.01], [9.141, 8.547, 19.619], [0.387, 6.058, 21.387], [8.937, 0.437, 17.352], [3.714, 4.577, 17.551], [9.143, 6.019, 19.426], [2.009, 0.619, 17.367], [2.134, 6.024, 19.428], [3.89, 3.619, 21.437], [7.103, 9.982, 17.323], [0.286, 8.439, 15.892], [0.389, 7.43, 19.912], [1.966, 7.168, 15.685], [5.614, 5.239, 17.45], [0.572, 9.878, 14.424], [0.39, 8.866, 21.438], [7.389, 6.061, 21.378], [4.427, 1.438, 14.855], [2.139, 4.768, 21.01], [7.388, 2.182, 19.912], [0.319, 4.647, 17.641], [5.708, 3.227, 16.649], [0.39, 2.182, 19.911], [5.64, 3.302, 19.616], [8.887, 9.525, 15.648], [9.231, 4.384, 15.568], [0.315, 9.882, 17.321], [5.642, 0.776, 19.43], [9.14, 4.767, 21.011], [0.388, 0.807, 21.382], [2.832, 9.722, 16.115], [2.375, 0.38, 14.433], [7.652, 3.227, 16.264], [5.784, 1.168, 17.439], [8.862, 5.821, 14.004], [10.242, 1.691, 12.846], [1.882, 1.803, 15.694], [6.466, 9.094, 12.584], [10.046, 6.75, 12.705]]}, "run_times": ["melt and quench of 2 cells with the learned potential PET-MAD, 64 runs (152 atoms): 2,771 to 5,399 s each on 4 vCPUs (AMD EPYC, Intel Xeon).", "r²SCAN relaxation, 128 runs (152 atoms): 72 to 537 s each on 16 vCPUs (AMD EPYC, Intel Xeon).", "HSE06 single point, 4 runs (152 atoms): 340 to 747 s each on 16 vCPUs (AMD EPYC, Intel Xeon)."]}